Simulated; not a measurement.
{"formula": "CsCe(SeO4)2", "space_group": "P-3", "property": "band gap", "method": {"name": "HSE06, without phonons or spin–orbit coupling", "program": "dft", "known_error": "We have no test on such magnets, and in our tests on 44 magnetic insulators of 3d metals HSE06 missed the measured gap by 0.7 eV on average."}, "notes": ["Whether the gap is direct is judged in the zone of the magnetic cell, which is twice as large as the crystal's primitive cell and folds its bands.", "The remaining notes are on the crystal's structure and ground state.", "r²SCAN leaves the 4f electron of trivalent Ce at the Fermi level, which can make an insulator a metal. A partly filled 4f shell has several states in r²SCAN, and a calculation can end in one that is up to 0.1 eV per atom above the lowest.", "r²SCAN can choose the wrong magnetic order, or give one to a crystal that really has none."], "caution": "The crystal's structure or ground state is in some doubt; see the notes after the results.", "structure": {"cell": {"a": 5.579, "c": 9.022}, "sites": [["Cs", "1a", 0, 0, 0], ["Ce", "1b", 0, 0, 0.5], ["Se", "2d", "1/3", "2/3", 0.2705], ["O", "2d", "1/3", "2/3", 0.0915], ["O", "6g", 0.0872, 0.3669, 0.336]], "relaxed_in": "r²SCAN", "starting_structure": "a calculated one from the Alexandria database"}, "values": {"band_gap_eV": 3.97, "gap_type": "direct", "least_direct_gap_eV": 3.97}, "ground_state": {"method": "r²SCAN", "program": "dft", "energy_above_hull_meV_per_atom": 28, "band_gap_eV": 1.16, "magnetic_order": "antiferromagnetic", "kind_of_order_is_decided_in_this_method": false}, "notes_on_the_results": {"notes": ["The remaining notes are on the crystal's structure and ground state.", "The magnetic order is undecided, since the lowest states are too close to rank with confidence."]}, "run_times": {"this_property": ["HSE06 single point (24 atoms, 32 k-points, spin-polarised): 26 min on 16 vCPUs (Intel Xeon)."]}}